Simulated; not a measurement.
{"formula": "Al2O3", "space_group": "R-3c", "property": "point defect", "of": {"defect": "F on O's site"}, "method": {"name": "r²SCAN supercell at one k-point, searched from several starting structures in PBEsol, corrected for its size, and set against HSE06's band edges, with the energies of the states that are stable or nearly so from a larger supercell of 190 atoms", "program": "VASP 6.6.1, with our DFT code for the band edges and the permittivity, and pydefect 0.10.1 for the correction", "known_error": "Twenty donors' levels were 0.15 eV from measured ones on average, but the seven deeper than 0.1 eV were 0.4 off and the worst 1.4; formation energies were 0.5 eV off for Schottky and Frenkel pairs, nearly all in halides, and a like calculation of neutral oxygen vacancies was 0.8 eV off; those tests had no larger supercell."}, "notes": ["Charges from +1 to −1 were calculated, in a supercell of 80 atoms whose images lie 9.5 Å apart. There, at one mean-value k-point, away from Γ, VASP relaxed eleven defect structures with PBEsol, and then, with r²SCAN, the best at each charge that the defect held. A relaxation stops, often at its first step in the second functional, once it is predicted to gain under 4 meV more in the first or 8 meV in the second, and that gain is counted. One that runs out of steps may have up to 50 meV left. The size correction (after Kumagai and Oba) uses a static permittivity of 9.3 to 11.3 by axis.", "The remaining notes are on the crystal's structure and ground state.", "The gap in r²SCAN is typically 20 to 30% too narrow, by our tests."], "caution": "Some of these results are doubtful; see the notes after them.", "structure": {"cell": {"a": 4.759, "c": 12.995}, "sites": [["Al", "12c", 0, 0, 0.1481], ["O", "18e", 0.3064, 0, 0.25]], "relaxed_in": "r²SCAN", "starting_structure": "a measured one from the Crystallography Open Database"}, "values": {"host_band_gap_eV": 8.09, "stable_charges": [1, -1], "further_charges_may_be_stable": true, "transition_levels": [{"charges": "+1/-1", "above_valence_band_eV": 7.68, "below_conduction_band_eV": 0.41}], "formation_energy_with_fermi_level_at_valence_band_top_eV": {"+1": -3.9, "-1": 11.46}, "formation_energy_with_fermi_level_in_mid_gap_eV": 0.15, "growth_for_these_energies": {"favours_the_defect": "most", "chemical_potentials_from_elements_at_0_K_eV": {"F": -5.16, "O": -5.51}, "in_equilibrium_with": ["elemental Al", "solid AlF₃ from the Materials Project"]}}, "ground_state": {"method": "r²SCAN", "program": "our DFT code", "energy_above_hull_meV_per_atom": 0, "magnetic_order": "none"}, "notes_on_the_results": {"notes": ["Aligned by the mean electrostatic potential, HSE06's valence-band top lies 0.89 eV below r²SCAN's, and its conduction-band bottom 0.05 eV above r²SCAN's, whose gap is 7.16 eV with the supercell's settings. Unless it is said below, a deep level stays put while those edges move, so its depth changes by that edge's shift.", "With r²SCAN, VASP also relaxed the states that are stable or nearly so in a larger supercell, of 190 atoms whose images lie 12.7 Å apart, and corrected them likewise. That changed their energies by −0.01 eV at +1 and −0.06 eV at −1. The results include those changes, while the structures and any other state's energy are the first cell's. Counting from the valence-band top, the first cell alone gave (+1/−1) unsettled at 7.71 eV.", "The level (+1/−1) is where those two charges cross, but the charge 0 may be stable between them, since the search for a trapped electron found only one that has at most a quarter of its orbital on any one atom, and whose depth this method can't give. Such a carrier can still be a small polaron that one atom shares with its neighbours. By r²SCAN or r²SCAN+rVV10, with the self-interaction taken out, most that we examined had over two thirds of their orbital on seven atoms. The charge of −1 may not be stable at all, since the state at a charge of 0 may lie lower.", "At a charge of +1, it has 4 Al at 1.95 to 2.17 Å, where O had 4 Al at 1.86 to 1.97 Å. At a charge of −1, it has 2 Al at 1.76 to 1.98 Å, where O had 4 Al at 1.86 to 1.97 Å, and lies 1.2 Å off the site.", "These further numbers aren't settled. A state at a charge of 0 isn't counted, since a carrier might trap itself more deeply. If it is counted, then by r²SCAN's own states, at +1, 0 and −1, (+1/0) lies 0.45 eV inside the conduction band. A carrier in a wide orbital is counted from its band edge there, and moves with it from r²SCAN to HSE06. The energy of an electron in a wide orbital depends on the cell. At its one k-point, the perfect crystal's lowest empty level lies 0.89 eV above the conduction-band bottom. At a charge of 0 the search for a trapped electron found one that is bound by 0.82 eV, but only 20% of it lies on its leading atom. The distortion that traps the electron costs 2.70 eV, so that its light would peak at 4.57 eV.", "F₂ and O₂ are taken as no richer than at 1000 K and 1 bar, and all else is at 0 K. With the Fermi level less than 3.90 eV above the valence-band top its energy is below zero, so it would form until it had pushed the Fermi level back.", "Only the nearest neighbours are listed, so longer bonds may be left out. HSE06 often makes so wide a gap too narrow, by a few tenths of an eV or, in the widest, by over 2 eV, so levels may lie further from one edge or both than is given, and one just inside the true gap may be missed. The edges' error also passes into the formation energies of charged states, and of those with a shallow or localised carrier."]}, "run_times": {"this_property": ["Our DFT code, r²SCAN single point (10 atoms, 100 k-points): 6 s on 4 vCPUs (Intel Xeon).", "Our DFT code, HSE06 single point with band energies (10 atoms, 4×4×4 k-mesh, bands at 1 k-point): 9 s on 16 vCPUs (AMD EPYC).", "Our DFT code, r²SCAN single point with band energies (10 atoms, 6×6×6 k-mesh, bands at 4 k-points): 5 s on 4 vCPUs (Intel Xeon).", "Our DFT code, r²SCAN DFPT Γ-point phonons, permittivity and Born charges with their ground state (10 atoms, 100 k-points, 100-point k-mesh for the density and further k-points of its own for the field's response): 9 s on 16 vCPUs (AMD EPYC).", "pydefect, finite-size charge corrections, 18 runs: 2 to 4 s each on 4 vCPUs, summing to 45 s.", "Its runs, timed or not, include those on the perfect crystal, and any on an element, but not those behind its hull of competing phases."]}}